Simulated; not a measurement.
{"formula": "NiPd3Ga4", "space_group": "R3", "property": "electric field gradients and quadrupole couplings", "method": {"name": "r²SCAN", "program": "our DFT code", "known_error": "In our tests on 74 crystals, 83 quadrupole couplings of various elements lay typically 10% from the measured ones, and within 25% four times in five, though small ones can be far off."}, "notes": ["The gradients are for atoms at rest. Vzz is the tensor's principal value of largest size. A coupling is the size of eQVzz/h, for the isotope's tabulated quadrupole moment Q (Stone, IAEA, INDC(NDS)-0833, 2021). A site's number counts its element's sites in the structure's order.", "The gradient at Pd is what is left of large parts that cancel. In our repeats of gradients over 0.3 × 10²¹ V/m² that passed our other checks, our DFT code's and VASP's sizes differed by over a quarter at 3 of 36 sites of Pd and 12 of 55 of Pt.", "The gradient at Ni is less sure than the known error says. In our repeats of gradients over 0.3 × 10²¹ V/m² that passed our other checks, our DFT code's and VASP's sizes differed by over a quarter at 17 of 48 sites of Ni and 12 of 44 of Ir, against 4% of all others."], "caution": "Some of these results are doubtful; see the notes after them.", "values": {"sites": {"Ni": {"Vzz_1e21_V_per_m2": 0.45, "asymmetry": 0.0, "isotope": "61Ni", "quadrupole_coupling_size_MHz": 1.75, "highest_NQR_line_MHz": 0.877}, "Pd": {"Vzz_1e21_V_per_m2": 0.95, "asymmetry": 0.71, "isotope": "105Pd", "quadrupole_coupling_size_MHz": 15.1, "highest_NQR_line_MHz": 4.19}, "Ga1": {"Vzz_1e21_V_per_m2": -6.29, "asymmetry": 0.0, "Vzz_axis": "along c (towards a neighbouring Ni)", "isotope": "69Ga", "quadrupole_coupling_size_MHz": 26.0, "highest_NQR_line_MHz": 13.0}, "Ga2": {"Vzz_1e21_V_per_m2": -5.92, "asymmetry": 0.24, "Vzz_axis": "towards a neighbouring Pd", "isotope": "69Ga", "quadrupole_coupling_size_MHz": 24.5, "highest_NQR_line_MHz": 12.4}}}, "structure": {"cell": {"a": 6.884, "c": 8.288}, "sites": [["Ni", "3a", 0, 0, 0], ["Pd", "9b", 0.0215, 0.2609, 0.4765], ["Ga", "3a", 0, 0, 0.7076], ["Ga", "9b", 0.1037, 0.7149, 0.9039]], "relaxed_in": "r²SCAN", "starting_structure": "a calculated one from the Open Quantum Materials Database"}, "ground_state": {"method": "r²SCAN", "program": "our DFT code", "energy_above_hull_meV_per_atom": 27, "magnetic_order": "none"}, "notes_on_the_results": {"notes": ["By Löwdin's projections, Ga1's p orbital along the axis of Vzz holds 0.83 electrons, and the two across it 0.70 each on average; Ga2's p orbital along the axis of Vzz holds 0.83 electrons, and the two across it 0.70 each on average. These counts move charge from anions to cations, so they compare only between sites with like neighbours, and to about 0.03 electron. In our tests an imbalance of under 0.2 electron followed the gradient poorly.", "At Ni and Pd, a coarser mesh of k-points may change the gradient by up to a quarter, or by 0.04 × 10²¹ V/m² where it is small."]}, "run_times": {"this_property": ["Our DFT code, r²SCAN single point with electric field gradients, 2 runs (8 atoms): 33 s (2,000 k-points) and 43 s (3,456 k-points) on 16 vCPUs (AMD EPYC).", "Our DFT code, r²SCAN single point (8 atoms, 864 k-points): 59 s on 4 vCPUs (AMD EPYC).", "Together these used 24 vCPU-minutes."]}}